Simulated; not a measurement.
{"formula": "NaNp2S3", "space_group": "Immm", "property": "magnetic ground state among collinear orders", "method": {"name": "r²SCAN", "program": "dft", "known_error": "On compounds of Ce, Yb and the actinides in our tests, it told rightly whether a magnet has a net moment or is an antiferromagnet in 29 of 41, and gave moments to 30 of 43 that have no magnetic order."}, "notes": ["The moments are spins alone, and a site's is that within a sphere whose radius is about 0.4 of its atom's shortest bond.", "The values with spin–orbit coupling rest on a further run, with no atom moved and the spins started along c. All the others leave it out. A small change in an actinide's spin doesn't show that the coupling matters little.", "The polarisation is averaged over about 0.1 eV.", "A partly filled 5f shell has several states in r²SCAN, and a calculation can end in one that is up to 0.1 eV per atom above the lowest, with another gap and another ranking of the magnetic orders. In our tests, r²SCAN's volumes for metals with moments on uranium, plutonium or americium ran from 6% too small to 15% too large.", "The moments on neptunium are the spins alone, without the orbital moment, which opposes the spin and is usually as large or larger. The real moments on neptunium, and their order, may be quite different, and in many such metals they vanish.", "DFT can miss strong correlation in the 5f bands of neptunium, so the real states at the Fermi level may be quite different.", "r²SCAN can give a metal moments that are too large, or that the real one lacks, and can choose the wrong order."], "caution": "Some of these results are doubtful; see the notes after them.", "values": {"magnetic_order": "ferromagnetic", "kind_of_order_is_decided_in_this_method": false, "net_moment_μB_per_formula_unit": 8.64, "magnetisation_T": 0.72, "site_moments_μB": {"Np": 3.77}, "spin_polarisation_at_fermi_level_percent": 49, "with_spin_orbit": {"sizes_of_spin_moments_μB": {"Np": 3.62}, "net_spin_moment_μB_per_formula_unit": 8.45}, "without_it_on_the_same_k_points": {"sizes_of_spin_moments_μB": {"Np": 3.79}, "net_spin_moment_μB_per_formula_unit": 8.75}, "list_of_orders_from_another_structure_or_filling": [{"order": "spins opposed in 4/7 of the Np–Np pairs at 4.04 Å, none at 5.66 Å and none at 5.69 Å", "energy_meV_per_magnetic_atom": -186}, {"order": "spins opposed in 2/7 of the Np–Np pairs at 4.04 Å, all at 5.66 Å and none at 5.69 Å", "energy_meV_per_magnetic_atom": -186}, {"order": "spins opposed in 4/7 of the Np–Np pairs at 4.04 Å, all at 5.66 Å and all at 5.69 Å", "energy_meV_per_magnetic_atom": -179}, {"order": "spins opposed in 5/7 of the Np–Np pairs at 4.04 Å, none at 5.66 Å and all at 5.69 Å", "energy_meV_per_magnetic_atom": -174}, {"order": "parallel spins", "energy_meV_per_magnetic_atom": 0}]}, "structure": {"cell": {"a": 4.038, "b": 5.675, "c": 12.221}, "sites": [["Na", "2a", 0, 0, 0], ["Np", "4i", 0, 0, 0.3351], ["S", "2d", 0.5, 0, 0.5], ["S", "4j", 0.5, 0, 0.1711]], "relaxed_in": "r²SCAN", "starting_structure": "a calculated one from the Alexandria database"}, "ground_state": {"method": "r²SCAN", "program": "dft", "energy_above_hull_meV_per_atom": 35}, "notes_on_the_results": {"notes": ["By their coarse meshes of k-points, the list's energies can be several meV off.", "The magnetic order is undecided, since an order that lay near or below parallel spins in rougher runs has no final run on this structure. The values are for the lowest that has one. The pairs that S bridges at over 140° are Np–S–Np at 5.68 Å (177°) and 5.71 Å (180°).", "This is the lowest state found from ten collinear starts. The list's distances and energies, per Np, are from rougher runs with fewer k-points, on the structure to which parallel spins first relaxed. With the two compared states relaxed and with the full k-points, the best other state (spins opposed in 2/7 of the pairs at 4.04 Å, all at 5.66 Å and none at 5.69 Å) lies 7.1 meV per Np higher. The list leaves out further states, from −173 up.", "Parallel spins gain 192 meV per Np by a distortion that changes the crystal's symmetry, to which an opposed order led. Much of that gain may come from another filling of the f orbitals, and not from the atoms' moves.", "Another order, which lay 33 meV per Np below parallel spins in the rougher runs, has no final run on this state's structure. So their lead may be smaller.", "The list is from before parallel spins gained 192 meV per Np, so its differences hold much of that gain, and aren't couplings of the spins.", "Spin–orbit coupling takes the ground state's density of states at the Fermi level from 0.42 to 0.71 per eV per atom. So large a change may come from a sharp peak, and is then unreliable."]}}